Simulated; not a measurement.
{"formula": "NaBa2AgH6", "space_group": "Fm-3m", "property": "relaxed structure and formation energy", "method": {"name": "r²SCAN", "program": "dft", "known_error": "On compounds other than oxides and halides in our tests, it missed measured formation enthalpies by 0.06 eV per atom and volumes by 1.6% on average. Its competing phases and elements may have used any of our builds. Put on one zero, their energies agreed within 0.13 meV per atom in nine of ten, but about one magnetic run in fifty ended in another state."}, "notes": ["A learned potential took the relaxation's first steps, and DFT finished it. No distortion of lower symmetry was looked for, except any that an order of spins or orbitals brings, so the crystal may be unstable against one.", "The hull is built from a list of measured and predicted phases of these elements, in the same method. Most of those were relaxed by a learned potential and then loosely by DFT, which in a few left the potential's cell as it was.", "In our tests the cohesive energies of 22 transition metals missed by 0.4 eV per atom on average, and a compound carries its elements' errors in proportion.", "The formation energy leaves out zero-point energy, which matters with so much hydrogen.", "The formation energy is relative to bcc Na, bcc Ba, fcc Ag and H₂ molecules.", "Our list of phases has no other structure of this formula, so none was compared.", "The gap in r²SCAN is typically 20 to 30% too narrow, by our tests."], "values": {"formation_energy_eV_per_atom": -0.392, "energy_above_hull_meV_per_atom": 48, "cohesive_energy_eV_per_atom": 2.6, "band_gap_eV": 1.41, "gap_is_direct": true, "least_direct_gap_eV": 1.41, "density_g_per_cm3": 4.66, "volume_Å3_per_atom": 14.66, "magnetic_order": "none", "dimensions_of_bonding": 3, "is_polar": false, "nearest_neighbours_Å": {"Ag–H": 2.01, "Na–H": 2.18, "Ba–H": 2.96}, "neighbours": {"Na": "6 H at 2.18 Å [NaH₆ octahedron]", "Ba": "12 H at 2.96 Å [BaH₁₂ cuboctahedron]", "Ag": "6 H at 2.01 Å [AgH₆ octahedron]", "H": "1 Ag at 2.01 Å, 1 Na at 2.18 Å and 4 Ba at 2.96 Å"}, "shortest_distances_of_other_pairs_Å": {"Na–Ba": 3.62, "Ba–Ag": 3.62}, "lowest_mixture_of_other_formulas": [{"formula": "BaH2", "space_group": "Pnma", "share_of_atoms": 0.6, "formation_energy_eV_per_atom": -0.637, "structure_is_from": "the Materials Project"}, {"formula": "NaH", "space_group": "Fm-3m", "share_of_atoms": 0.2, "formation_energy_eV_per_atom": -0.288, "structure_is_from": "the Materials Project"}, {"formula": "Ag", "share_of_atoms": 0.1}, {"formula": "H2", "share_of_atoms": 0.1}], "energy_above_that_mixture_meV_per_atom": 48}, "structure": {"cell": {"a": 8.369}, "sites": [["Na", "4a", 0, 0, 0], ["Ba", "8c", 0.25, 0.25, 0.25], ["Ag", "4b", 0.5, 0.5, 0.5], ["H", "24e", 0.26, 0, 0]], "relaxed_in": "r²SCAN", "before_relaxation": {"source": "a calculated one from the Alexandria database", "space_group": "Fm-3m", "cell": {"a": 8.379}, "sites": [["Na", "4a", 0, 0, 0], ["Ba", "8c", 0.25, 0.25, 0.25], ["Ag", "4b", 0.5, 0.5, 0.5], ["H", "24e", 0.2603, 0, 0]]}}, "notes_on_the_results": {"notes": ["Through its 6 H, Na shares faces with 8 Ba, and corners with 6 Ag. Through its 12 H, Ba shares faces with 4 Na, 6 Ba and 4 Ag, and corners with 12 Ba. Through its 6 H, Ag shares faces with 8 Ba, and corners with 6 Na.", "No moments survive from a start with parallel spins.", "The band gap is direct, at X."]}, "run_times": {"relaxation_and_ground_state": ["The learned potential PET-MAD, first guess at the structure, which DFT may not use (10 atoms): 16 s on 4 vCPUs (Intel Xeon).", "r²SCAN single point, 2 runs (10 atoms): 5 s (7×7×7 k-mesh) and 7 s (4×4×4 k-mesh, spin-polarised) on 4 vCPUs (Intel Xeon).", "r²SCAN relaxation (10 atoms, 4×4×4 k-mesh, 4 steps): 8 s on 4 vCPUs (Intel Xeon).", "r²SCAN single point with band energies, 2 runs (10 atoms, 4×4×4 k-mesh): 5 s (bands at 10 k-points) and 7 s (bands at 33 k-points) on 4 vCPUs (Intel Xeon).", "Together these used 3.2 vCPU-minutes."]}}